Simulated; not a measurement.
{"formula": "Th6IrCl15", "space_group": "Im-3m", "property": "spin–orbit splittings at the band edges", "method": {"name": "r²SCAN with spin–orbit coupling", "program": "dft", "known_error": "In our tests on 11 semiconductors with no atom heavier than tellurium, r²SCAN's split-off energies were typically 5% under the measured ones (in Carrier and Wei, arXiv:cond-mat/0403409), while its gaps are usually too narrow, and its spin splittings have had only one test against measurement (Sakano et al., arXiv:1205.3005)."}, "notes": ["The bands, and so the gap, were made self-consistent with spin–orbit coupling, with no atom moved.", "The crystal has an inversion, which with time reversal keeps every level twofold, so no band's spins are split."], "caution": "The crystal's structure or ground state is in some doubt; see the notes after the results.", "structure": {"cell": {"a": 11.226}, "sites": [["Th", "12e", 0.2494, 0, 0], ["Ir", "2a", 0, 0, 0], ["Cl", "6b", 0, 0.5, 0.5], ["Cl", "24h", 0, 0.2496, 0.2496]], "relaxed_in": "r²SCAN+rVV10", "starting_structure": "a guess, made by putting other elements into another crystal's structure, and relaxing or resizing it with learned potentials"}, "values": {"r²SCAN_gap_without_the_coupling_eV": 1.01, "r²SCAN_gap_with_the_coupling_eV": 1.03, "valence_top_at": "Γ", "conduction_bottom_at": "H", "valence_split_off_energy_eV": 0.11, "valence_spin_splitting_meV": 0, "valence_spin_splitting_coefficient_α_eV_Å": 0, "conduction_spin_splitting_meV": 0, "conduction_spin_splitting_coefficient_α_eV_Å": 0}, "ground_state": {"method": "r²SCAN+rVV10", "program": "dft", "energy_above_hull_meV_per_atom": 6, "magnetic_order": "none"}, "notes_on_the_results": {"notes": ["Without the coupling, the valence edge at Γ is a threefold level. With it, the edge there is fourfold, counting spins, and a twofold level lies 112 meV lower, which is the split-off energy.", "Without the coupling, the conduction edge isn't a threefold level that lies clear of the other bands, so it gets no split-off energy.", "The remaining notes are on the crystal's structure and ground state.", "In our tests on compounds of Rh, Ir, Pd, Pt or Au with oxygen or a halogen, so narrow a gap in r²SCAN+rVV10 was typically 45 to 65% narrower than HSE06's, which may itself be too wide."]}, "run_times": {"this_property": ["r²SCAN single point, 2 runs (22 atoms): 24 s (3×3×3 k-mesh) and 27 s (4×4×4 k-mesh) on 4 vCPUs (Intel Xeon).", "r²SCAN single point with band energies, 3 runs (22 atoms, 3×3×3 k-mesh): from 14 s to 19 s (both of those: bands at 12 k-points) on 16 vCPUs (Intel Xeon), summing to 49 s.", "r²SCAN+SOC single point with band energies (22 atoms, 3×3×3 k-mesh, with a search for the band edges over many further k-points): 30 s on 16 vCPUs (Intel Xeon).", "Together these used 24 vCPU-minutes."]}}